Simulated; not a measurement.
{"film": "amorphous In–Ga–Zn oxide (In:Ga:Zn = 2:3:1)", "defect": "an oxygen vacancy", "method": "Plane-wave PAW DFT in VASP 6.6.1, with the potentials In_d, Ga_d_GW, Zn, O and H, at 450 eV, in a periodic amorphous cell of about 72 metal atoms, made self-consistent at the one k-point (¼, ¼, ¼). Each run begins with a rough one in PBEsol, which in a charged cell gives a BRMIX warning, as it starts from neutral atoms. Every run is a single point at a structure that r²SCAN relaxed in our DFT code, in a cell that a learned potential had quenched. A defect's structure is a minimum from a search about one site. It needn't be the lowest there, nor its charge the stable one. The cell has one defect for about 100 O, and a uniform background cancels any charge. Its O are matched to the perfect film's by the least movement, which also names any vacant site, and a distance from the defect is from the nearest of that site and its H. r²SCAN and LAK are meta-GGAs, and HSE06 is a screened hybrid. A quadrupole coupling, as NMR sees it, is C_Q = eQV_zz/h, where V_zz is the largest principal value in size of the electric field gradient at the nucleus, with the atoms at rest and no spin. η is that tensor's asymmetry, from 0 to 1, and near 1 the sign of C_Q means little. Q is 2.85783 for ²H, −25.58 for ¹⁷O, 772 for ¹¹⁵In, 107 for ⁷¹Ga and 122 for ⁶⁷Zn, in mb (Pyykkö, Mol. Phys. 116, 1328, 2018), the last good to 8%. The cores are frozen, so their polarisation is left out. The atoms described are any H, any hydroxyl's O, the nearest metal to any H on metal and, where electrons are trapped, the nearby metal or pair of metals whose spheres gain most s electrons in r²SCAN. Beside an H, those must also match the metals that hold the electrons in our DFT code. If that leaves no O or no metal, the most changed one is added, which is that within 4 Å whose 1s level the defect moves most, up or down. In, Ga and Zn count as bonded to O within 2.65, 2.35 and 2.5 Å, and to H within 2.45, 2.2 and 2.25, and H to O within 1.3. Sites with no such form, which can be most of them, give no value. Two sites that lead to one form count once, and a quantity is over those that have it in all its methods.", "film's_making": "The film is modelled by 8 cubic, periodic and stoichiometric cells of 174 atoms, with no surface and no hydrogen of their own. A learned potential cooled each from a melt, at 10 K/ps from 1,900 to 700 K, at no pressure. r²SCAN relaxed the cells to zero pressure, though a cube keeps a shear stress of about 1 GPa, and aged them: it put a vacancy (neutral, and +2) or a proton at each O, or a hydride beside each metal atom, relaxed, undid that and relaxed again, and kept any form that was over 0.04 eV lower with no O–O or metal–metal bond. A wider search can still find lower ones. A sputtered or ALD film isn't made so, and its structure may differ.", "known_errors": "Against PySCF's r²SCAN with all electrons in 11 small molecules, the gradients at In, Ga and Zn were on average 10 to 12% too small with the usual potentials, and 2 to 4% with semicore ones, which free the next s and p shells. With either they were about 4% too small at O, and 3% too large at H. In four cells of amorphous InGaZnO₄, semicore potentials raised In's by 10%, Ga's by 9% and Zn's by 4%. No value here is corrected for that. In five defects' cells with the usual potentials, a cutoff of 600 eV or four k-points moved an element's in r²SCAN by under 1% on average. No larger cell was tried, and no second code has repeated a film.", "lab_check": "Against seven measured couplings of Zn, Ga and O in crystalline oxides and hydroxides, r²SCAN's median miss was 20%, which misses our bar of 15%, LAK's 20% and HSE06's 18%. r²SCAN's were 20 to 26% too small at three Ga, 43% at the one Zn, and up to 17% too large at three O. With semicore potentials, which we tried afterwards, its median miss was 18%. We found none at In or H, or in a film.", "summary_of": "Quadrupole couplings", "density_g/cm³": 5.81, "cells": 8, "the size of ¹¹⁵In's C_Q at a metal with a share of the trapped electrons at charge 0, in MHz": {"values": 26, "how_many_of_those_are_of_a_form_that": {"is shallow in r²SCAN, and may ionise in a larger cell": 1, "leaves a lasting rearrangement of the film": 2}, "mean": {"r²SCAN": 247, "LAK": 254, "HSE06": 264}, "standard_deviation": {"r²SCAN": 82, "LAK": 85, "HSE06": 87}, "least": {"r²SCAN": 92, "LAK": 98, "HSE06": 100}, "most": {"r²SCAN": 422, "LAK": 434, "HSE06": 444}, "mean_by_the_atom's_neighbours,_or_for_a_hydroxyl's_H_by_its_O's": {"3 O (8 values)": {"r²SCAN": 296, "LAK": 309, "HSE06": 318}, "4 O (13 values)": {"r²SCAN": 232, "LAK": 236, "HSE06": 247}, "5 O (5 values)": {"r²SCAN": 205, "LAK": 211, "HSE06": 220}}}, "the size of ¹¹⁵In's C_Q at the most changed metal within 4 Å at charge +2, in MHz": {"values": 14, "how_many_of_those_are_of_a_form_that": {"leaves a lasting rearrangement of the film": 5, "lies over another that a wider search found at its site": 4}, "mean": {"r²SCAN": 286, "LAK": 282, "HSE06": 302}, "standard_deviation": {"r²SCAN": 119, "LAK": 117, "HSE06": 125}, "least": {"r²SCAN": 181, "LAK": 178, "HSE06": 190}, "most": {"r²SCAN": 666, "LAK": 654, "HSE06": 700}, "mean_by_the_atom's_neighbours,_or_for_a_hydroxyl's_H_by_its_O's": {"4 O (4 values)": {"r²SCAN": 364, "LAK": 358, "HSE06": 386}, "5 O (9 values)": {"r²SCAN": 248, "LAK": 245, "HSE06": 262}}}, "the size of ¹⁷O's C_Q at the most changed O within 4 Å at charge +2, in MHz": {"values": 36, "how_many_of_those_are_of_a_form_that": {"leaves a lasting rearrangement of the film": 15, "lies over another that a wider search found at its site": 6}, "mean": {"r²SCAN": 4.13, "LAK": 3.89, "HSE06": 4.29}, "standard_deviation": {"r²SCAN": 1.42, "LAK": 1.31, "HSE06": 1.46}, "least": {"r²SCAN": 1.46, "LAK": 1.36, "HSE06": 1.59}, "mean_by_the_atom's_neighbours,_or_for_a_hydroxyl's_H_by_its_O's": {"In2Ga (8 values)": {"r²SCAN": 5.4, "LAK": 5.03, "HSE06": 5.63}, "In2GaZn (5 values)": {"r²SCAN": 2.77, "LAK": 2.65, "HSE06": 2.9}, "InGa2 (7 values)": {"r²SCAN": 4.91, "LAK": 4.59, "HSE06": 5.13}, "InGa2Zn (4 values)": {"r²SCAN": 2.65, "LAK": 2.48, "HSE06": 2.8}}}, "the size of ¹⁷O's C_Q at the most changed O within 4 Å at charge 0, in MHz": {"values": 32, "how_many_of_those_are_of_a_form_that": {"is shallow in r²SCAN, and may ionise in a larger cell": 1, "leaves a lasting rearrangement of the film": 3}, "mean": {"r²SCAN": 4.05, "LAK": 3.79, "HSE06": 4.23}, "standard_deviation": {"r²SCAN": 1.14, "LAK": 1.05, "HSE06": 1.17}, "least": {"r²SCAN": 1.06, "LAK": 1.04, "HSE06": 1.11}, "most": {"r²SCAN": 5.65, "LAK": 5.31, "HSE06": 5.86}, "mean_by_the_atom's_neighbours,_or_for_a_hydroxyl's_H_by_its_O's": {"In2Ga (6 values)": {"r²SCAN": 4.4, "LAK": 4.07, "HSE06": 4.62}, "In2GaZn (3 values)": {"r²SCAN": 2.32, "LAK": 2.27, "HSE06": 2.37}, "In3Zn (3 values)": {"r²SCAN": 2.56, "LAK": 2.37, "HSE06": 2.79}, "InGa2 (5 values)": {"r²SCAN": 5.1, "LAK": 4.76, "HSE06": 5.3}, "InGaZn (4 values)": {"r²SCAN": 4.06, "LAK": 3.8, "HSE06": 4.22}}}, "the size of ⁶⁷Zn's C_Q at the most changed metal within 4 Å at charge +2, in MHz": {"values": 4, "how_many_of_those_are_of_a_form_that": {"leaves a lasting rearrangement of the film": 2}, "mean": {"r²SCAN": 22.8, "LAK": 23.1, "HSE06": 23.5}, "standard_deviation": {"r²SCAN": 4.1, "LAK": 4.2, "HSE06": 4.1}, "least": {"r²SCAN": 17.3, "LAK": 17.6, "HSE06": 18.1}, "most": {"r²SCAN": 26.7, "LAK": 27.1, "HSE06": 27.2}}, "the size of ⁷¹Ga's C_Q at a metal with a share of the trapped electrons at charge 0, in MHz": {"values": 32, "how_many_of_those_are_of_a_form_that": {"leaves a lasting rearrangement of the film": 4}, "mean": {"r²SCAN": 18.5, "LAK": 19.5, "HSE06": 19.3}, "standard_deviation": {"r²SCAN": 7.9, "LAK": 8.0, "HSE06": 8.2}, "least": {"r²SCAN": 5.4, "LAK": 4.9, "HSE06": 5.4}, "most": {"r²SCAN": 40.1, "LAK": 40.8, "HSE06": 41.4}, "mean_by_the_atom's_neighbours,_or_for_a_hydroxyl's_H_by_its_O's": {"3 O (29 values)": {"r²SCAN": 18.6, "LAK": 19.6, "HSE06": 19.4}, "4 O (3 values)": {"r²SCAN": 17.4, "LAK": 18.3, "HSE06": 18.2}}}, "the size of ⁷¹Ga's C_Q at the most changed metal within 4 Å at charge +2, in MHz": {"values": 18, "how_many_of_those_are_of_a_form_that": {"leaves a lasting rearrangement of the film": 8, "lies over another that a wider search found at its site": 2}, "mean": {"r²SCAN": 24.2, "LAK": 24.3, "HSE06": 25.1}, "standard_deviation": {"r²SCAN": 15.6, "LAK": 15.6, "HSE06": 16.2}, "least": {"r²SCAN": 6.1, "LAK": 6.2, "HSE06": 6.3}}}